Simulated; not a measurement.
{"formula": "Mg6HfO8", "space_group": "Fm-3m", "property": "Seebeck coefficient against doping and temperature", "of": {"carriers": "holes"}, "method": {"name": "Boltzmann equation at a constant relaxation time, on HSE06's bands with spin–orbit coupling, as our own script fitted them to its levels and r²SCAN's", "program": "The DFT code and BoltzTraP2 26.3.1", "known_error": "In our only tests with gaps over 1 eV in r²SCAN, on three oxides and TiCoSb, whose gaps reach 2.2 eV, it fell short of all 14 measured coefficients, typically by a third."}, "notes": ["BoltzTraP2 interpolated the bands from 53 k-points that symmetry leaves distinct, and misses further points near the edges by about 1 meV.", "Each mass is that of one parabolic band with as many holes and the same conductivity or Seebeck coefficient.", "While one sign of carrier conducts, the coefficient depends on how the relaxation time changes with energy, and not on its length. The second set of values has scattering in proportion to the density of states, which in doped crystals missed measurements by more, nearly always falling short, and sometimes had the wrong sign.", "Doping only moves the Fermi level in the static crystal's bands, which is crude at 10²¹ per cm³. Phonon drag and polarons are left out, and whether the crystal can be so doped or so heated isn't calculated.", "The remaining notes are on the crystal's structure and ground state.", "The gap in r²SCAN is typically 20 to 30% too narrow, by our tests."], "caution": "Some of these results are doubtful; see the notes after them.", "structure": {"cell": {"a": 8.563}, "sites": [["Mg", "24d", 0, 0.25, 0.25], ["Hf", "4a", 0, 0, 0], ["O", "8c", 0.25, 0.25, 0.25], ["O", "24e", 0.2393, 0, 0]], "relaxed_in": "r²SCAN", "starting_structure": "a guess, made by putting other elements into a structure that a learned potential had relaxed, and scaling its cell"}, "values": {"net_doping_per_cm3": [1e+18, 1e+19, 1e+20, 1e+21], "seebeck_coefficient_microvolt_per_K": {"300 K": [784, 586, 387, 186], "600 K": [831, 633, 434, 235], "900 K": [859, 660, 462, 263]}, "seebeck_coefficient_with_scattering_by_density_of_states_microvolt_per_K": {"300 K": [790, 592, 394, 194], "600 K": [832, 634, 436, 235], "900 K": [865, 666, 468, 269]}, "conductivity_over_relaxation_time_1e18_per_ohm_m_s": {"300 K": [0.0078, 0.078, 0.78, 7.5], "600 K": [0.0066, 0.065, 0.65, 6.3], "900 K": [0.0057, 0.057, 0.57, 5.5]}, "fermi_level_below_the_valence_band_top_eV": {"300 K": [-0.19, -0.13, -0.07, 0.0], "600 K": [-0.41, -0.29, -0.17, -0.05], "900 K": [-0.65, -0.47, -0.29, -0.1]}, "conductivity_mass_in_electron_masses": {"300 K": [3.6, 3.6, 3.6, 3.8], "600 K": [4.3, 4.3, 4.3, 4.5], "900 K": [4.9, 4.9, 5.0, 5.1]}, "seebeck_mass_in_electron_masses": {"300 K": [9.5, 9.5, 9.4, 8.5], "600 K": [6.8, 6.8, 6.8, 6.5], "900 K": [5.6, 5.6, 5.6, 5.4]}, "highest_power_factor_over_relaxation_time_1e10_W_per_m_K2_s": {"300 K": 26, "600 K": 35, "900 K": 38}, "doping_at_that_power_factor_per_cm3": {"300 K": 1e+21, "600 K": 1e+21, "900 K": 1e+21}, "seebeck_coefficient_at_that_power_factor_microvolt_per_K": {"300 K": 186, "600 K": 235, "900 K": 263}, "gap_of_these_bands_eV": 6.14}, "ground_state": {"method": "r²SCAN", "program": "dft", "energy_above_hull_meV_per_atom": 120, "magnetic_order": "none"}, "notes_on_the_results": {"notes": ["The bands are r²SCAN's, corrected by a fit to HSE06's own levels at 34 k-points. Near the edges the fit misses a point that is left out of it by about 2 meV, on average.", "The bands have a gap of 6.14 eV, against a gap of 5.25 eV in r²SCAN with spin–orbit coupling.", "Within 0.3 eV of their top, the valence bands have maxima at L (one valley), at Γ (one valley, 0.03 eV lower) and at Γ (one valley, 0.18 eV lower). Valleys with a barrier of under 15 meV between them count as one.", "The highest power factor is sought among the dopings of 10¹⁷ to 10²¹ per cm³ that give the coefficient the carriers' own sign, and leave the Fermi level within 0.5 eV of the gap. At 300, 600 and 900 K it is still rising at one of those limits."]}, "run_times": {"this_property": ["r²SCAN+SOC single point with band energies, 3 runs (15 atoms, 4×4×4 k-mesh): from 6 s (bands at 10 k-points) to 16 s (bands at 51 k-points) on 16 vCPUs (Intel Xeon), summing to 38 s.", "r²SCAN+SOC single point with band energies (15 atoms, 4×4×4 k-mesh, bands at 4 k-points): 24 s on 4 vCPUs (Intel Xeon).", "Gaussian-process model of a hybrid's correction to the bands, 3 runs: 1 s each on 4 vCPUs (AMD EPYC), summing to 3 s.", "HSE06+SOC single point with band energies, 2 runs (15 atoms, 3×3×3 k-mesh, light settings): 44 s (bands at 12 k-points) and 94 s (bands at 18 k-points) on 16 vCPUs.", "BoltzTraP2, band interpolation and Boltzmann transport (15 atoms, 13 bands, 53 irreducible k-points): 7 s on 4 vCPUs (AMD EPYC).", "BoltzTraP2, band interpolation and search for valleys (15 atoms, 13 bands, 53 irreducible k-points): 2 s on 4 vCPUs (AMD EPYC).", "Together these used 49 vCPU-minutes."]}}